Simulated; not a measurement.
{"formula": "K3CdB5O10", "space_group": "P2_1/c", "property": "relaxed structure and ground state", "method": {"name": "B3LYP", "program": "dft", "in_general": "The crystal is relaxed with density functional theory in a plane-wave PAW code, using B3LYP, a hybrid functional that was fitted to molecules, with a fifth of exact exchange, with spin. DFT starts from a learned potential's guess (PET-MAD or PET-OMat) where that lies near the starting structure, and from the starting structure too where the guess goes far. A few collinear magnetic orders are tried wherever a moment survives, and the relaxation keeps the starting symmetry unless such an order lowers it. All this is at 0 K, for perfectly ordered crystals, without zero-point energy, spin–orbit coupling, a Hubbard U or long-range dispersion forces. Here r²SCAN relaxes each crystal first and searches its magnetic orders. B3LYP then relaxes it again on a coarser k-mesh, and its energy is corrected to the usual mesh by the change that r²SCAN shows between the two. In HSE06, where we tested it, that leaves an error of about 2 meV per atom in an insulator, and up to 20 in a metal. Where both functionals give a crystal no moments and a gap of over 0.15 eV, and r²SCAN shows that the coarser mesh displaces its structure, that is corrected in the same way."}, "structure": {"cell": {"a": 7.833, "b": 19.58, "c": 8.565, "beta": 120.15}, "sites": [["K", "4e", 0.1805, 0.0743, 0.131], ["K", "4e", 0.1763, 0.0778, 0.6545], ["K", "4e", 0.2502, 0.7516, 0.0923], ["Cd", "4e", 0.3179, 0.6035, 0.3681], ["B", "4e", 0.0991, 0.1986, 0.3376], ["B", "4e", 0.347, 0.2103, -0.0308], ["B", "4e", 0.3162, 0.5806, 1.0131], ["B", "4e", 0.3202, 0.582, 0.7278], ["B", "4e", 0.4601, 0.1654, 0.5241], ["O", "4e", 0.15, 0.2319, 0.8678], ["O", "4e", 0.0892, 0.6825, 0.2697], ["O", "4e", 0.2468, 0.1503, 0.4216], ["O", "4e", 0.2432, 0.5537, 0.1115], ["O", "4e", 0.2531, 0.5543, 0.8395], ["O", "4e", 0.2487, 0.5555, 0.562], ["O", "4e", 0.3822, 0.1431, -0.0098], ["O", "4e", 0.4922, 0.24, 0.5399], ["O", "4e", 0.4451, 0.6351, 0.0717], ["O", "4e", 0.4534, 0.6351, 0.7936]], "relaxed_in": "B3LYP", "starting_structure": "a measured one from the Crystallography Open Database", "before_relaxation": {"space_group": "P2_1/c", "cell": {"a": 7.671, "b": 19.177, "c": 8.287, "beta": 120.98}, "sites": [["K", "4e", 0.1346, 0.0781, 0.1411], ["K", "4e", 0.1557, 0.0655, 0.7015], ["K", "4e", 0.2741, 0.7474, 0.0544], ["Cd", "4e", 0.3726, 0.5973, 0.3479], ["B", "4e", 0.0626, 0.1896, 0.3656], ["B", "4e", 0.309, 0.2165, 0.0004], ["B", "4e", 0.3367, 0.5742, 0.9767], ["B", "4e", 0.3502, 0.5694, 0.6865], ["B", "4e", 0.4313, 0.1584, 0.5632], ["O", "4e", 0.108, 0.2398, 0.8995], ["O", "4e", 0.1278, 0.6717, 0.2573], ["O", "4e", 0.213, 0.1415, 0.4584], ["O", "4e", 0.2631, 0.5475, 0.0768], ["O", "4e", 0.2666, 0.5473, 0.794], ["O", "4e", 0.2968, 0.5353, 0.5273], ["O", "4e", 0.3392, 0.1478, 0.0156], ["O", "4e", 0.4624, 0.2343, 0.5782], ["O", "4e", 0.4744, 0.6282, 0.0375], ["O", "4e", 0.4754, 0.6268, 0.7457]]}}, "values": {"volume_Å3_per_atom": 14.95, "density_g_per_cm3": 2.59, "formation_energy_eV_per_atom": -2.461, "band_gap_eV": 5.51, "least_direct_gap_eV": 5.62, "magnetic_order": "none"}, "measured": ["Measured at an unlisted temperature: a = 7.671 Å, b = 19.177 Å, c = 8.287 Å and β = 120.98° (Yu et al., Journal of Solid State Chemistry, 2011; COD 1563216). The relaxed volume is 8.7% larger. In the measured cell, the relaxed fractional coordinates put the farthest atom 0.69 Å from its measured place. One K atom's 7 nearest O in the measured crystal lie at a mean of 2.88 Å, and in the relaxed one the same atoms lie at a mean of 3.10 Å. Either the calculation or the measurement may be at fault, since published coordinates are often much less sure than the cell."], "notes_on_the_results": {"notes": ["Relaxed K₃CdB₅O₁₀: space group P2_1/c, 76 atoms in the primitive cell, 14.95 Å³ per atom, 2.59 g/cm³", "Neighbours: K1 has 6 O at 2.72 to 3.00 Å [1 more O at 3.39 Å]. K2 has 6 O (5 at 2.69 to 2.95 and 1 at 3.42 Å) [1 more O at 3.59 Å]. K3 has 7 O (6 at 2.72 to 2.80 and 1 at 3.34 Å) [1 more O at 3.62 Å]. Cd has 4 O (1 at 2.17, 1 at 2.19 and 2 at 2.20 Å) [CdO₄, with angles of 97 to 121°]. B1, B2, B3 and B4 have 3 O at 1.33 to 1.41 Å. B5 has 4 O at 1.48 Å. O1 has 2 B at 1.40 Å (122° apart) and 1 K at 3.34 Å. O2, O4, O6 and O7 have 1 B at 1.33 to 1.34 Å, 1 Cd at 2.17 to 2.20 Å (B–O–Cd 118 to 148°) and 2 K at 2.69 to 2.95 Å. O3, O8, O9 and O10 have 2 B at 1.38 to 1.48 Å (125 to 126° apart) and 2 K at 2.72 to 3.00 Å. O5 has 2 B at 1.41 Å (121° apart) and 2 K at 2.97 and 3.42 Å. The shortest K–B distance is 3.21 Å, K–Cd 3.61 Å and K–K 3.89 Å.", "Formation energy: −2.461 eV per atom, from bcc K (space group Im-3m), hcp Cd (space group P6_3/mmc), α-rhombohedral B (space group R-3m) and O₂ molecules.", "Magnetism: no moments.", "r²SCAN had relaxed the crystal to 13.47 Å³ per atom.", "Band gap (B3LYP): 5.51 eV, indirect, from a point near k = (0.25, 0, −0.46) to Γ. The least direct gap is 5.62 eV, at Γ. On this structure r²SCAN's gap is 4.10 eV, and its least direct gap is 4.20 eV. Here k is in the reciprocal axes of the conventional cell."]}, "run_times": {"this_calculation": ["The learned potential PET-MAD, first guess at the structure, which DFT may not use (76 atoms): 24 s on 4 vCPUs (Intel Xeon).", "r²SCAN single point, 3 runs (76 atoms): from 32 s (10 k-points, spin-polarised) to 33 s (48 k-points) on 16 vCPUs (AMD EPYC), summing to 97 s.", "r²SCAN single point (76 atoms, 4 k-points): 18 s on 4 vCPUs (AMD EPYC).", "r²SCAN relaxation (76 atoms, 10 k-points, 10 steps): 77 s on 16 vCPUs (Intel Xeon).", "B3LYP relaxation (76 atoms, 4 k-points, 10 steps): 3.1 min on 32 vCPUs (AMD EPYC).", "r²SCAN single point with band energies, 2 runs (76 atoms, 10 k-points): 36 s (bands at 43 k-points) and 90 s (bands at 15 k-points) on 16 vCPUs.", "B3LYP single point with band energies (76 atoms, 6 k-points, bands at 1 k-point): 98 s on 32 vCPUs (AMD EPYC).", "Together these used 3.9 vCPU-hours."]}}